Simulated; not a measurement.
{"material": "amorphous SiO₂/largely crystalline HfO₂ with an oxide layer of 50% Ba and 50% Nb", "family": "dipole layers between amorphous silica and largely crystalline hafnia", "design": {"dopant": "Ba", "codopant": "Nb", "share": 50}, "added_cations_1e14_per_cm2": {"Ba": 3.63, "Nb": 3.63}, "method": "Learned potentials made this structure. NEP89 quenched the two films, and PET-MAD relaxed them, and then, with every mass set to 25 u, melted the middle of the stack at 5000 K, held it at 3200 K for 4.5 ps, cooled it to 1400 K in 9 ps and then to 100 K, and relaxed it. r²SCAN at 500 eV (PAW, Γ point, dipole correction) then relaxed it for up to 12 steps, towards 0.12 eV/Å. Atoms tagged 0 stayed where the potentials put them, and those tagged 2 moved as one body. The undoped stacks' and crystalline oxides' values were calculated beforehand in the DFT code, with the same PAW files. A threshold shift is the vacuum step of a blank, which is the same stack with a layer of HfO₂, less this stack's.", "check_against_measurements": "This method missed its check: for six elements, differences between mean shifts were 0.32 V off, where 0.25 was allowed and predicting no change gives 0.44. That supports a large change's direction, and not its size. The other quantities are unchecked. No measured shift was compared for Ba. No measured shift was compared for Nb.", "limits": "There is no silicon channel, gate metal or fixed charge, and the layer was put at the interface by hand. The potentials have no explicit long-range electrostatics. PET-MAD's energies favour large dipoles more than r²SCAN's do, so it probably exaggerates differences between layers. The slab's free faces can set its gap. The melt's height is fixed by an assumed volume for each oxide, which the added thickness mostly repeats.", "note": "This is one small glass. Its step scatters from glass to glass by 0.6 to 1.2 V, depending on the layer, so only the mean of many is a prediction. A state's shares are as the DFT code divides it among the atoms, and another division would give other shares.", "zero_of_the_shifts": "The blank only adds HfO₂ to HfO₂, which should shift nothing, yet its vacuum step lies 0.26 ± 0.05 V from that of the stack with no layer, for an unknown cause. So the zero of these shifts is unsure by about that much, and those from the blank were mostly more negative than the measured ones.", "threshold_shift_of_all_cells_V": {"mean": -0.804, "standard_error": 0.074, "cells": 128, "mean_from_the_stack_with_no_layer": -0.539}, "r2SCAN": {"vacuum_step_hafnia_less_silica_eV": 0.004, "slab_gap_eV": 2.892, "highest_filled_state_shares": {"Si": 0.0, "O": 0.95, "Hf": 0.05, "Ba": 0.0, "Nb": 0.0}, "lowest_empty_state_shares": {"Si": 0.01, "O": 0.32, "Hf": 0.03, "Ba": 0.0, "Nb": 0.63}, "threshold_shift_V": -1.245, "largest_force_left_eV_per_angstrom": 0.113, "dopants": {"Ba": {"effective_coordination_number": 4.67, "oxygen_bond_angstrom": 2.69, "share_of_its_oxygens_on_Si": 0.65, "share_of_its_oxygens_on_Hf": 0.3}, "Nb": {"effective_coordination_number": 4.62, "oxygen_bond_angstrom": 1.914, "share_of_its_oxygens_on_Si": 0.33, "share_of_its_oxygens_on_Hf": 0.72}}, "Si_O_Si_bridges": 41, "oxygens_on_one_Si": 14, "O_O_bonds": 0}, "structure_from_the_learned_potentials": {"cell_angstrom": [10.5, 10.5, 30.0], "elements": "Si Si O O O O Si Si O Si Si Si O O Si O O O O O Si Si Si O Si Si O O Si Si O Si O O O O O Si Si O O O O O O O O O O O Si O Si O O O Si O O O Si O O O O O O O O Si Si O O O O O Hf Hf Hf O O O Hf O O O O O Hf O Hf O Hf O O O O Hf O O Hf O Hf Hf Hf O O Hf Hf O Hf O O O O O Hf O O O O O Hf Hf Hf O Hf O Hf O O O O O O Hf O O O O O Hf O Hf O O Ba Nb O O O Ba O O O Ba Nb O Nb O Ba O O O O Nb", "tags": "1110111010001000001010101001111100010000111001100100101001011110011001011121111112121222212121211222122211121122221211122121211222111122222211211111111111111111111111", "positions_angstrom": [[2.141, 9.588, 14.785], [8.46, 0.711, 9.341], [1.702, 5.622, 9.604], [2.651, 1.291, 7.355], [1.226, 4.12, 13.434], [8.053, 0.574, 12.568], [4.346, 8.802, 12.69], [8.625, 1.405, 6.246], [5.831, 9.498, 12.817], [2.862, 2.906, 7.286], [1.826, 6.92, 8.638], [10.411, 3.842, 6.196], [3.321, 9.569, 13.691], [6.499, 3.457, 7.519], [7.624, 4.631, 7.563], [4.256, 3.054, 6.364], [7.015, 5.874, 6.739], [8.949, 10.359, 5.823], [5.66, 1.668, 12.509], [7.37, 8.236, 5.697], [8.71, 1.915, 11.886], [3.783, 0.12, 7.393], [2.154, 4.121, 9.926], [3.461, 9.398, 6.362], [6.463, 0.489, 13.129], [7.291, 8.768, 8.904], [8.755, 1.414, 7.889], [8.438, 5.789, 11.66], [8.153, 4.908, 13.011], [7.361, 5.989, 10.37], [6.692, 5.389, 13.688], [3.161, 1.132, 16.586], [2.096, 7.242, 5.492], [6.136, 8.044, 8.014], [7.091, 1.838, 5.76], [2.363, 1.993, 12.295], [9.135, 4.276, 7.109], [0.604, 6.722, 5.98], [6.324, 7.329, 6.55], [3.176, 3.6, 8.744], [0.678, 9.253, 14.305], [2.749, 8.693, 16.072], [8.125, 2.01, 10.356], [7.843, 4.937, 9.127], [9.776, 2.42, 5.614], [7.567, 7.649, 10.101], [1.735, 8.28, 9.551], [1.421, 3.504, 6.779], [3.222, 7.095, 7.815], [8.321, 3.322, 12.646], [3.409, 7.758, 6.337], [8.639, 8.682, 7.945], [2.532, 3.572, 12.759], [4.869, 7.239, 5.828], [3.704, 9.005, 11.208], [10.0, 7.893, 5.715], [8.78, 8.806, 6.296], [1.748, 0.225, 10.523], [7.026, 10.352, 9.152], [5.942, 5.503, 10.822], [1.236, 1.623, 11.192], [6.195, 7.673, 18.932], [1.104, 2.879, 10.112], [5.224, 0.85, 7.168], [3.758, 9.966, 8.854], [10.298, 1.577, 11.949], [2.993, 4.235, 11.287], [0.204, 5.249, 5.359], [0.657, 6.54, 7.597], [2.73, 9.509, 10.04], [5.748, 2.313, 6.647], [9.476, 10.257, 10.062], [6.89, 9.905, 17.405], [1.014, 6.0, 20.994], [7.967, 2.494, 24.635], [8.968, 2.563, 20.692], [7.592, 6.106, 19.139], [4.99, 4.348, 20.577], [4.904, 7.852, 20.5], [3.638, 9.365, 20.557], [8.777, 7.831, 18.92], [2.717, 5.999, 24.629], [10.141, 7.766, 20.538], [10.409, 2.497, 24.578], [1.013, 9.43, 20.989], [7.969, 5.993, 24.63], [2.71, 9.498, 24.633], [10.362, 7.75, 22.622], [9.114, 7.746, 24.208], [0.664, 0.463, 19.029], [6.527, 9.494, 23.108], [0.975, 4.482, 18.911], [9.114, 0.743, 24.21], [8.608, 4.278, 18.93], [7.64, 4.241, 22.819], [5.96, 4.657, 18.722], [0.442, 2.423, 17.316], [3.861, 0.745, 24.208], [5.113, 0.744, 22.624], [7.642, 0.742, 22.822], [2.237, 6.051, 19.314], [5.113, 7.743, 22.621], [3.861, 7.747, 24.205], [3.863, 4.246, 24.21], [9.928, 0.745, 20.591], [3.534, 3.572, 19.366], [9.002, 6.035, 20.665], [1.277, 5.999, 23.102], [7.488, 9.324, 19.362], [6.318, 5.962, 20.929], [6.527, 5.993, 23.107], [7.641, 7.745, 22.82], [5.113, 4.244, 22.625], [10.364, 0.745, 22.622], [8.987, 9.444, 20.827], [10.41, 5.998, 24.575], [4.661, 5.584, 14.096], [5.527, 7.067, 15.695], [8.982, 5.429, 14.325], [2.391, 7.75, 22.814], [2.392, 0.748, 22.817], [8.255, 8.121, 14.935], [6.526, 2.491, 23.108], [7.517, 2.61, 19.125], [1.274, 9.499, 23.103], [3.491, 7.845, 18.477], [1.695, 2.404, 18.773], [10.405, 9.499, 24.578], [1.278, 2.498, 23.105], [2.716, 2.498, 24.634], [6.277, 2.789, 20.743], [6.322, 9.308, 20.949], [5.231, 4.423, 15.898], [7.933, 6.104, 17.02], [5.152, 9.494, 24.576], [9.114, 4.243, 24.206], [5.158, 2.494, 24.582], [5.16, 5.998, 24.581], [7.962, 9.494, 24.641], [2.392, 4.247, 22.819], [3.036, 2.758, 16.843], [10.091, 4.28, 20.476], [10.364, 4.244, 22.62], [2.212, 9.467, 19.299], [6.882, 0.541, 14.727], [3.4, 5.522, 17.623], [0.633, 4.466, 15.767], [6.443, 0.92, 16.506], [5.608, 2.207, 17.923], [2.026, 0.572, 15.556], [4.572, 0.742, 15.982], [9.898, 0.262, 16.539], [8.293, 0.72, 19.193], [4.433, 7.231, 13.015], [3.893, 3.882, 13.567], [9.618, 8.861, 12.175], [7.555, 6.57, 15.322], [7.874, 2.041, 16.956], [3.835, 7.223, 16.596], [2.925, 0.617, 18.123], [5.473, 3.085, 10.532], [3.046, 6.198, 15.259], [3.749, 6.086, 20.594], [0.996, 2.49, 20.755], [1.054, 7.722, 19.008], [4.633, 3.841, 17.494]]}, "structure_after_r2SCAN": {"cell_angstrom": [10.5, 10.5, 30.0], "elements": "Si Si O O O O Si Si O Si Si Si O O Si O O O O O Si Si Si O Si Si O O Si Si O Si O O O O O Si Si O O O O O O O O O O O Si O Si O O O Si O O O Si O O O O O O O O Si Si O O O O O Hf Hf Hf O O O Hf O O O O O Hf O Hf O Hf O O O O Hf O O Hf O Hf Hf Hf O O Hf Hf O Hf O O O O O Hf O O O O O Hf Hf Hf O Hf O Hf O O O O O O Hf O O O O O Hf O Hf O O Ba Nb O O O Ba O O O Ba Nb O Nb O Ba O O O O Nb", "tags": "1110111010001000001010101001111100010000111001100100101001011110011001011121111112121222212121211222122211121122221211122121211222111122222211211111111111111111111111", "positions_angstrom": [[2.331, 9.543, 14.724], [8.481, 0.698, 9.336], [1.69, 5.621, 9.597], [2.651, 1.291, 7.355], [1.44, 4.072, 13.52], [8.181, 0.533, 12.48], [4.504, 8.758, 12.602], [8.625, 1.405, 6.246], [5.983, 9.464, 12.662], [2.862, 2.906, 7.286], [1.826, 6.92, 8.638], [10.411, 3.842, 6.196], [3.54, 9.505, 13.664], [6.499, 3.457, 7.519], [7.624, 4.631, 7.563], [4.256, 3.054, 6.364], [7.015, 5.874, 6.739], [8.949, 10.359, 5.823], [5.799, 1.633, 12.489], [7.37, 8.236, 5.697], [8.825, 1.893, 11.85], [3.783, 0.12, 7.393], [2.165, 4.128, 9.928], [3.461, 9.398, 6.362], [6.612, 0.433, 13.06], [7.291, 8.768, 8.904], [8.755, 1.414, 7.889], [8.594, 5.776, 11.583], [8.354, 4.896, 12.949], [7.424, 5.984, 10.387], [6.918, 5.38, 13.639], [3.409, 1.106, 16.451], [2.096, 7.242, 5.492], [6.136, 8.044, 8.014], [7.091, 1.838, 5.76], [2.511, 1.991, 12.227], [9.135, 4.276, 7.109], [0.604, 6.722, 5.98], [6.324, 7.329, 6.55], [3.176, 3.6, 8.744], [0.873, 9.233, 14.204], [2.864, 8.637, 16.026], [8.208, 2.014, 10.335], [7.843, 4.937, 9.127], [9.776, 2.42, 5.614], [7.575, 7.639, 10.087], [1.735, 8.278, 9.545], [1.421, 3.504, 6.779], [3.222, 7.095, 7.815], [8.472, 3.302, 12.615], [3.409, 7.758, 6.337], [8.639, 8.682, 7.945], [2.693, 3.554, 12.744], [4.869, 7.239, 5.828], [3.753, 8.956, 11.168], [10.0, 7.893, 5.715], [8.78, 8.806, 6.296], [1.795, 0.204, 10.532], [7.026, 10.352, 9.152], [6.044, 5.47, 10.933], [1.328, 1.616, 11.189], [6.486, 7.637, 18.813], [1.14, 2.87, 10.117], [5.224, 0.85, 7.168], [3.758, 9.966, 8.854], [10.41, 1.556, 11.964], [3.022, 4.277, 11.263], [0.204, 5.249, 5.359], [0.657, 6.54, 7.597], [2.756, 9.486, 10.04], [5.748, 2.313, 6.647], [9.511, 10.244, 10.025], [7.103, 9.881, 17.325], [1.301, 5.957, 20.857], [8.259, 2.456, 24.497], [9.25, 2.525, 20.544], [7.878, 6.075, 19.018], [5.283, 4.325, 20.449], [5.19, 7.83, 20.371], [3.911, 9.318, 20.391], [9.066, 7.798, 18.799], [3.009, 5.96, 24.491], [10.426, 7.733, 20.404], [10.7, 2.458, 24.44], [1.294, 9.407, 20.832], [8.261, 5.954, 24.492], [3.002, 9.459, 24.494], [10.654, 7.711, 22.483], [9.405, 7.707, 24.07], [0.943, 0.437, 18.874], [6.818, 9.455, 22.97], [1.249, 4.452, 18.777], [9.406, 0.704, 24.072], [8.882, 4.246, 18.789], [7.931, 4.202, 22.68], [6.215, 4.645, 18.566], [0.695, 2.429, 17.191], [4.152, 0.707, 24.07], [5.404, 0.706, 22.485], [7.934, 0.703, 22.684], [2.528, 6.004, 19.203], [5.405, 7.705, 22.483], [4.152, 7.708, 24.067], [4.155, 4.208, 24.071], [10.22, 0.7, 20.459], [3.793, 3.59, 19.22], [9.286, 5.998, 20.538], [1.569, 5.96, 22.964], [7.779, 9.291, 19.242], [6.613, 5.91, 20.791], [6.819, 5.954, 22.969], [7.932, 7.707, 22.682], [5.404, 4.206, 22.487], [10.656, 0.707, 22.484], [9.269, 9.408, 20.706], [10.701, 5.959, 24.437], [4.884, 5.551, 13.963], [5.759, 7.061, 15.572], [9.22, 5.443, 14.214], [2.682, 7.711, 22.676], [2.684, 0.71, 22.678], [8.473, 8.125, 14.748], [6.818, 2.453, 22.97], [7.816, 2.566, 18.989], [1.566, 9.46, 22.964], [3.78, 7.779, 18.342], [1.959, 2.381, 18.629], [10.696, 9.46, 24.439], [1.569, 2.459, 22.966], [3.007, 2.459, 24.496], [6.554, 2.757, 20.579], [6.603, 9.28, 20.815], [5.437, 4.416, 15.763], [8.227, 6.115, 16.889], [5.443, 9.455, 24.437], [9.406, 4.204, 24.067], [5.449, 2.455, 24.444], [5.451, 5.959, 24.443], [8.254, 9.456, 24.502], [2.683, 4.209, 22.68], [3.289, 2.728, 16.703], [10.369, 4.246, 20.346], [10.655, 4.205, 22.481], [2.484, 9.427, 19.14], [7.073, 0.439, 14.634], [3.608, 5.491, 17.444], [0.8, 4.609, 15.829], [6.659, 0.883, 16.411], [5.832, 2.176, 17.783], [2.248, 0.542, 15.451], [4.802, 0.691, 15.831], [10.135, 0.308, 16.431], [8.611, 0.678, 19.044], [4.643, 7.192, 12.884], [4.144, 3.846, 13.39], [9.736, 8.812, 12.193], [7.772, 6.589, 15.214], [8.097, 2.02, 16.826], [4.056, 7.196, 16.466], [3.202, 0.585, 17.985], [5.512, 3.084, 10.587], [3.282, 6.186, 15.1], [4.045, 6.056, 20.464], [1.275, 2.458, 20.618], [1.342, 7.669, 18.874], [4.875, 3.82, 17.375]]}, "run_times": ["melt and quench of 2 cells with the learned potential PET-MAD, 64 runs (166 atoms): 2,887 to 5,037 s each on 4 vCPUs (AMD EPYC, Intel Xeon).", "r²SCAN relaxation, 128 runs (166 atoms): 111 to 1,310 s each on 16 vCPUs (AMD EPYC, Intel Xeon).", "HSE06 single point, 4 runs (166 atoms): 377 to 458 s each on 16 vCPUs (AMD EPYC)."]}